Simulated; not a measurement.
{"material": "amorphous Si₅₃Ca₄₇ oxide", "nominal_atomic_percent": {"Ca": 18.58, "O": 60.47, "Si": 20.95}, "how_its_cells_were_made": "The learned potential PET-MAD-S 1.6 cooled 6 melts of about 100 atoms (starting temperature 3500 to 4000 K) at 78 to 88 K/ps, with its pressure corrected to DFT's, to 45% of their starting temperature, and then to 300 K in a few ps. VASP, in r²SCAN+rVV10 without spin, then relaxed each glass's atoms and volume at 0 K. Springs kept the hot anions from pairing. So fast a quench leaves more disorder than a real glass has, and the composition may really crystallise or unmix.", "cell": "Number 4 of 6. One cell's values scatter about the glass's.", "atoms_in_the_cell": {"Ca": 19, "O": 61, "Si": 21}, "structure": {"method": "A learned potential's quench, last relaxed in r²SCAN+rVV10 by our DFT code.", "cubic_cell_side_angstrom": 11.207, "positions_angstrom": {"Ca": [[10.25, 9.71, 0.92], [5.56, 1.94, 2.57], [3.48, 10.38, 8.9], [2.46, 3.09, 0.37], [11.08, 1.28, 3.34], [7.32, 4.74, 4.66], [8.37, 7.96, 9.29], [8.49, 0.68, 7.18], [5.44, 1.84, 10.27], [5.99, 9.99, 0.28], [0.77, 1.21, 6.81], [7.26, 9.41, 3.68], [4.53, 7.32, 6.45], [2.75, 4.57, 3.81], [10.38, 8.56, 6.67], [1.57, 5.37, 8.3], [4.27, 7.8, 3.03], [5.48, 1.75, 5.98], [5.04, 6.8, 9.87]], "O": [[3.9, 8.56, 10.64], [6.49, 4.05, 2.72], [4.35, 5.59, 2.67], [0.33, 0.16, 10.23], [8.09, 4.44, 7.15], [0.16, 10.29, 7.81], [9.79, 5.21, 5.57], [3.12, 0.78, 2.56], [10.48, 4.59, 8.22], [4.02, 0.34, 0.11], [8.12, 10.29, 1.58], [3.03, 0.98, 7.63], [5.6, 5.24, 6.14], [1.92, 5.24, 10.46], [5.98, 5.71, 0.62], [5.3, 8.83, 4.86], [7.45, 2.59, 5.02], [2.15, 9.9, 1.05], [3.89, 5.8, 8.09], [10.96, 5.96, 0.69], [1.92, 7.37, 0.82], [5.95, 10.63, 6.68], [4.59, 9.86, 2.06], [1.81, 4.78, 1.81], [4.26, 3.27, 7.21], [9.33, 0.71, 5.08], [3.89, 2.49, 4.28], [9.5, 0.87, 0.33], [6.84, 7.92, 10.95], [6.56, 7.64, 2.42], [2.95, 6.97, 4.82], [8.67, 1.57, 2.69], [8.51, 6.44, 1.03], [4.65, 3.41, 1.02], [6.06, 4.52, 8.75], [6.78, 0.4, 4.0], [1.56, 9.13, 9.82], [1.66, 3.21, 7.67], [6.81, 1.15, 0.75], [3.66, 9.38, 6.86], [5.78, 10.67, 9.28], [0.97, 6.97, 6.74], [8.51, 3.49, 9.51], [6.82, 2.14, 7.97], [4.11, 0.05, 4.94], [9.26, 8.75, 4.67], [0.05, 3.33, 4.26], [1.61, 0.97, 4.75], [3.48, 2.68, 9.63], [8.06, 9.84, 8.03], [10.95, 2.8, 10.26], [10.82, 10.25, 2.97], [10.18, 9.08, 9.96], [6.0, 8.22, 8.17], [0.71, 1.68, 1.18], [10.31, 7.81, 2.41], [9.74, 5.28, 3.06], [10.07, 1.97, 7.92], [0.63, 8.42, 4.62], [9.25, 6.84, 7.61], [0.78, 5.82, 4.33]], "Si": [[10.73, 4.8, 4.29], [6.44, 9.79, 8.08], [4.67, 10.0, 5.79], [9.9, 6.33, 1.83], [4.94, 4.71, 7.5], [0.18, 9.97, 9.37], [3.46, 10.83, 1.45], [1.4, 7.09, 5.2], [9.46, 5.33, 7.16], [5.34, 4.68, 1.78], [7.37, 3.59, 8.34], [1.39, 5.8, 0.66], [10.99, 1.42, 11.14], [10.53, 8.87, 3.7], [8.09, 1.32, 4.25], [8.22, 0.69, 1.36], [10.05, 3.16, 8.96], [6.98, 6.97, 1.04], [3.07, 1.08, 4.18], [3.04, 2.51, 8.11], [2.4, 8.68, 11.19]]}}, "density": {"method": "The volume that VASP's r²SCAN+rVV10 gave after the learned potential's quench.", "known_error": "It was 4% from the measured density (root mean square) in 45 oxide glasses and dense films.", "g_per_cm3": 2.75}, "thermal_conductivity": {"method": "Calculated by the harmonic theory of Allen and Feldman, in r²SCAN+rVV10 without spin, by our plane-wave PAW DFT code. That relaxed the cell's atoms again at its volume, to 0.003 eV/Å, and found its force constants by perturbation theory, at 500 eV and Γ. They were interpolated to 4×4×4 wavevectors, with the long-ranged forces of the Born charges. A mode's diffusivity sums its couplings to the others by the heat flux, and we gave that sum's delta function a Gaussian's standard deviation of 1.2 meV, which is four spacings of the lower half of the modes. The modes have Bose–Einstein statistics, and the structure is frozen at every temperature. Anharmonicity, the long free paths of sound waves, any electrons' heat and a film's interfaces are left out.", "known_error": "It usually reads low, and it failed its check on films. For about 55 bulk oxide glasses at room temperature, it gave a median 0.8 of the measured value, and 0.65 to 1.1 for eight in ten. About a quarter of those were measured as diffusivities, which we multiplied by our own heat capacities. For 19 oxide and nitride films the median was 0.8 too, but that range was 0.5 to 1.6, and it predicted the changes between one laboratory's films no better than assuming none. In–Zn and In–Ga–Zn oxides read 0.45 to 0.75, and no oxide of Hf or Zr could be checked. Other temperatures are nearly unchecked, and the cold values can be much lower still, as Si₃N₄'s was at 100 K.", "cautions": ["Some of these results are doubtful; see the notes after them."], "at_300_k_w_per_m_k": 0.845, "along_x_y_and_z_at_300_k_w_per_m_k": [0.869, 0.809, 0.855], "by_temperature_w_per_m_k": {"100 K": 0.491, "150 K": 0.644, "200 K": 0.737, "250 K": 0.8, "300 K": 0.845, "400 K": 0.904, "500 K": 0.94, "600 K": 0.964}, "notes_on_the_results": {"cautions": ["In this cell, some interpolated modes away from Γ are imaginary, and are left out."]}}, "dielectric_response": {"method": "Perturbation theory in r²SCAN+rVV10 by our DFT code, on a shifted 2×2×2 mesh, with the ions' part from the harmonic modes at Γ. One soft mode can dominate that part in a cell.", "known_error": "These weren't themselves checked against measurements. In 356 oxide cells both constants were a median 2% above those of a method in VASP, whose static constant erred by about 25% against measured oxides. That one was 1.6 to 1.8 times too high for five of nine films with much La or Zr, and only 0.4 to 0.6 of the four highest measured constants, those of Nb₂O₅, SrTa₂O₆, LaLuO₃ and a bismuth borate.", "electronic_dielectric_constant": 2.62, "static_dielectric_constant": 10.3, "mean_born_charges_e": {"Ca": 2.34, "O": -1.77, "Si": 3.03}}, "run_times": ["r²SCAN+rVV10 relaxation, perturbation theory with a field and Allen–Feldman sums in our DFT code (101 atoms): 443 s on 16 vCPUs (AMD EPYC)."]}